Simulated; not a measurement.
{"formula": "Ta2NiIr", "space_group": "I4/mmm", "property": "Mössbauer parameters", "of": {"nucleus": "193Ir"}, "method": {"name": "r²SCAN", "program": "dft", "known_error": "These runs use's own PAW data, which differ from the ground state's."}, "notes": ["Spin–orbit coupling is left out, which can move the gradients at and beside Ta and Ir. In our tests it moved some heavy elements' by next to nothing, and Bi's in Bi₂Se₃ by over half."], "structure": {"cell": {"a": 3.943, "c": 7.708}, "sites": [["Ta", "4d", 0, 0.5, 0.25], ["Ni", "2a", 0, 0, 0], ["Ir", "2b", 0, 0, 0.5]], "relaxed_in": "r²SCAN", "starting_structure": "a calculated one from the Alexandria database"}, "values": {"sites": {"Ir": {"isomer_shift_mm_per_s": 1.46, "quadrupole_splitting_mm_per_s": -2.25, "Vzz_1e21_V_per_m2": -14.6, "asymmetry": 0, "Vzz_axis": "along c"}}}, "ground_state": {"method": "r²SCAN", "program": "dft", "energy_above_hull_meV_per_atom": 104, "magnetic_order": "none"}, "notes_on_the_results": {"notes": ["The parameters are for atoms at rest. Velocities are for the γ ray of 73 keV. The splitting has the sign of eQVzz, for the ground level's tabulated quadrupole moment Q of +751 mb (Stone, IAEA, INDC(NDS)-0833, 2021).", "By Löwdin's projections in the DFT code, Ir's d orbitals hold 7.90 electrons, and dxy + dx²−y² − (dxz + dyz)/2 − dz² is +0.06, with z along the axis of Vzz. These counts move charge from anions to cations, so they compare only between sites with like neighbours, and to about 0.03 electron. A positive imbalance makes Vzz more positive, but uneven p orbitals, which aren't counted, often outweigh it.", "The isomer shift is against Ir metal, from the density at the nucleus by a straight line that is fitted to the measured shifts of 7 sites. So few sites make the known error itself unsure, and five of them are complex ions, which we calculated in salts of our own choice."]}, "run_times": {"this_property": ["r²SCAN single point with electric field gradients (4 atoms, 16,000 k-points): 98 s on 4 vCPUs (Intel Xeon).", "r²SCAN single point with electric field gradients on a coarser k-mesh as a check (4 atoms, 6,615 k-points): 58 s on 4 vCPUs (Intel Xeon).", "r²SCAN single point (4 atoms, 3,456 k-points): 18 s on 4 vCPUs (Intel Xeon).", "Together these used 12 vCPU-minutes."]}}